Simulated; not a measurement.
{"formula": "K3MnCrO8", "space_group": "R3m", "property": "electronic permittivity and Born charges", "method": {"name": "HSE06 perturbation theory, with the ions held, on the structure from r²SCAN", "program": "dft", "known_error": "In our tests of HSE06 on 19 crystals without moments, the electronic permittivity was typically 2% from the measured one, and at worst 35% too low."}, "notes": ["The indices and the reflectance, at normal incidence, hold well below the gap and above the vibrations, and the polarisability is by Clausius and Mossotti's relation. A single permittivity is a mean over directions, and the single index and the reflectance follow from the mean electronic permittivity. The principal indices are listed lowest first, and the birefringence is their spread.", "Tensors have x along a and y in the plane of a and b, and a Born tensor is that of the atom at its site's listed position, with a row for each direction of the field. An element's sites are numbered in the structure's order.", "The structure's stability wasn't tested in HSE06."], "caution": "Some of these results are doubtful; see the notes after them.", "values": {"electronic_permittivity": 2.81, "refractive_index": 1.68, "principal_refractive_indices": [1.661, 1.661, 1.706], "birefringence": 0.044, "reflectance_below_the_gap": 0.064, "electronic_polarisability_Å3_per_formula_unit": 18.2, "electronic_permittivity_tensor": [[2.76, 0, 0], [0, 2.76, 0], [0, 0, 2.91]], "born_charges_e": [{"site": "K1", "mean": 1.37, "tensor": [[1.26, 0, 0], [0, 1.26, 0], [0, 0, 1.58]]}, {"site": "K2", "mean": 1.23, "tensor": [[1.38, 0, 0], [0, 1.38, 0], [0, 0, 0.95]]}, {"site": "K3", "mean": 1.36, "tensor": [[1.33, 0, 0], [0, 1.33, 0], [0, 0, 1.41]]}, {"site": "Mn", "mean": 2.57, "tensor": [[2.57, 0, 0], [0, 2.57, 0], [0, 0, 2.58]]}, {"site": "Cr", "mean": 2.98, "tensor": [[2.95, 0, 0], [0, 2.95, 0], [0, 0, 3.03]]}, {"site": "O1", "mean": -0.92, "tensor": [[-0.32, 0, 0], [0, -0.32, 0], [0, 0, -2.11]]}, {"site": "O2", "mean": -1.32, "tensor": [[-0.64, 0, 0], [0, -0.64, 0], [0, 0, -2.67]]}, {"site": "O3", "mean": -1.42, "tensor": [[-2.08, 0.79, 0.54], [0.79, -1.17, -0.31], [0.52, -0.3, -1.02]]}, {"site": "O4", "mean": -1.0, "tensor": [[-1.6, 0.66, 0.44], [0.66, -0.84, -0.25], [0.43, -0.25, -0.57]]}]}, "structure": {"cell": {"a": 5.755, "c": 21.16}, "sites": [["K", "3a", 0, 0, 0], ["K", "3a", 0, 0, 0.1935], ["K", "3a", 0, 0, 0.4054], ["Mn", "3a", 0, 0, 0.6066], ["Cr", "3a", 0, 0, 0.7921], ["O", "3a", 0, 0, 0.5316], ["O", "3a", 0, 0, 0.8696], ["O", "9b", 0.1547, 0.8453, 0.7653], ["O", "9b", 0.1821, 0.8179, 0.2984]], "relaxed_in": "r²SCAN", "starting_structure": "a calculated one from the Materials Project"}, "ground_state": {"method": "r²SCAN", "program": "dft", "energy_above_hull_meV_per_atom": 8, "magnetic_order": "none"}, "notes_on_the_results": {"notes": ["Where the gap without exact exchange is narrow or closed, as it is here, HSE06's electronic permittivity can be far off.", "The remaining notes are on the crystal's structure and ground state.", "At its size, the gap in r²SCAN is typically 20 to 40% too narrow, by our tests, and can be under half the real one."]}, "run_times": {"this_property": ["HSE06 single point (13 atoms, 49 k-points): 18 s on 16 vCPUs (AMD EPYC).", "HSE06 DFPT permittivity and Born charges with their ground state (13 atoms, 49 k-points, further k-points of its own for the field's response): 39 s on 32 vCPUs (AMD EPYC).", "Together these used 26 vCPU-minutes."]}}